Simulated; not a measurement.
{"formula": "K2(NH3)H2", "space_group": "Cm", "property": "spin–orbit splittings at the band edges", "method": {"name": "r²SCAN with spin–orbit coupling", "program": "dft", "known_error": "In our tests on 11 semiconductors with no atom heavier than tellurium, r²SCAN's split-off energies were typically 5% under the measured ones (in Carrier and Wei, arXiv:cond-mat/0403409), while its gaps are usually too narrow, and its spin splittings have had only one test against measurement (Sakano et al., arXiv:1205.3005)."}, "notes": ["The bands, and so the gap, were made self-consistent with spin–orbit coupling, with no atom moved.", "Coordinates of k are in the reciprocal axes of the conventional cell.", "The remaining notes are on the crystal's structure and ground state.", "The gap in r²SCAN+rVV10 is typically 20 to 30% too narrow, by our tests."], "structure": {"cell": {"a": 9.609, "b": 4.512, "c": 5.52, "beta": 93.65}, "sites": [["K", "2a", 0, 0, 0], ["K", "2a", 0.3319, 0, 0.4947], ["N", "2a", 0.663, 0, 0.8474], ["H", "2a", 0.3129, 0, 1.0017], ["H", "2a", 0.6367, 0, 0.6662], ["H", "2a", 1.0062, 0, 0.4899], ["H", "4b", 0.2227, 0.3147, 0.8914]], "relaxed_in": "r²SCAN+rVV10", "starting_structure": "a calculated one from the Alexandria database"}, "values": {"r²SCAN_gap_without_the_coupling_eV": 3.83, "r²SCAN_gap_with_the_coupling_eV": 3.83, "valence_top_at": "zone-boundary point k = (1, 0, −0.5)", "conduction_bottom_at": "zone-boundary point k = (1, 0, 0)", "valence_spin_splitting_meV": 0, "valence_spin_splitting_coefficient_α_eV_Å": "under 0.05", "conduction_spin_splitting_meV": 0, "conduction_spin_splitting_coefficient_α_eV_Å": "under 0.05"}, "ground_state": {"method": "r²SCAN+rVV10", "program": "dft", "energy_above_hull_meV_per_atom": 28, "magnetic_order": "none"}, "notes_on_the_results": {"notes": ["Without the coupling, neither edge is a threefold level that lies clear of the other bands, so no split-off energy is given.", "Spins at the valence edge: the band's two branches lie within 1 meV of each other. Near the zone-boundary point k = (1, 0, −0.5) they have no splitting that is linear in k, or one with a coefficient under 0.05 eV Å. The fit gives about 0.006, which is too small to be resolved here.", "Spins at the conduction edge: the band's two branches lie within 1 meV of each other. Near the zone-boundary point k = (1, 0, 0) they have no splitting that is linear in k, or one with a coefficient under 0.05 eV Å. The fit gives about 0.007, which is too small to be resolved here."]}, "run_times": {"this_property": ["r²SCAN single point, 2 runs (8 atoms): 8 s (90 k-points) and 16 s (320 k-points) on 4 vCPUs (Intel Xeon).", "r²SCAN single point with band energies, 3 runs (8 atoms, 90 k-points): from 8 s (bands at 15 k-points) to 13 s (bands at 168 k-points) on 4 vCPUs (Intel Xeon), summing to 30 s.", "r²SCAN+SOC single point with band energies (8 atoms, 90 k-points, with a search for the band edges over many further k-points): 13 s on 16 vCPUs (Intel Xeon).", "Together these used 7.1 vCPU-minutes."]}}